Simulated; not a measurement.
{"material": "IrGa on GaN(000-1)", "family": "contacts to nitride semiconductors", "design": {"semiconductor": "GaN", "face": "(000-1)", "contact": "IrGa"}, "name": "IrGa on GaN(000-1)", "semiconductor": "GaN", "semiconductor_face": "(000-1)", "contact": "IrGa", "contact_structure": "relaxed from COD 1523837", "contact_space_group": "Pm-3m", "spin": "none, so any magnetic order is left out", "terminating_element": null, "segregated_element": null, "method": "Periodic cells of alternating semiconductor and contact, each with two interfaces and its own orientation of the contact, which takes the strain. The learned potential PET-MAD chose each cell's endings and arrangement. Our DFT code then relaxed all but the semiconductor's middle in r²SCAN (PAW, 480 eV). A barrier joins r²SCAN's Fermi level to the bulk's HSE06 band edges through the electrostatic potential in that middle, with spin–orbit coupling in the valence edge. It is the named face's, and the interface energy is the mean of that face's and the opposite one's. The interface energy is against the bulk semiconductor and the strained contact, whose strain energy is the learned potential's, at the chemical potentials given, which are in the middle of any range that is left free, and against the pure element for any added atoms. That with no reservoir has each cell at the potentials that favour it least, of those that the two crystals allow. A relaxation has settled once its forces are under 0.12 eV/Å and the next step promises under 0.03 eV, or once they are under 0.35 eV/Å and two steps have gained under 0.03 eV.", "check_against_measurements": {"summary": "This method failed its comparison with measurements on such contacts. Against published electron barriers of 13 contacts on GaN and AlN, it was 1.16 eV off (root mean square), though studies of n-type and p-type layers differ by more than that among themselves. Within one study, the difference between two contacts was 1.00 eV off, which is worse than the 0.42 eV of predicting none. AlGaN₂, BN, most compounds and interface energies are unchecked. That comparison came before the search was made to favour stoichiometric faces, and a rerun of most of its cases was still worse than predicting none. The calculated gaps of GaN and AlN are 3.15 and 5.61 eV, against a measured 3.43 (Liu et al., MRS Proceedings) and 6.02 (Physical Review B 82, 075208, 2010). So these values are this method's, and aren't known to be a real contact's.", "properties": {}}, "notes": ["with one cell, the barrier is that of the arrangement found, and another search could give a different one", "on this polar face the barrier is rough, as the potential's slope in the semiconductor's middle is followed in a straight line to the face", "every interface is clean and at 0 K; the search lets the outer 3 to 4 Å of each crystal mix, which for a reactive metal can take up most or all of the contact, as that may be only 11 Å thick", "the search is short and can miss the lowest arrangement, and the barriers have no image lowering or band bending", "the k-mesh is shifted to leave out the zone's centre, so states at a band's very edge aren't sampled; a negative barrier means that the Fermi level lies in the band, and its size is rough", "VASP supplied the band edges' small steps from the k-mesh to the true extrema, and the spin–orbit shift", "in choosing the cells, any more or less N than a stoichiometric face has was priced at whichever end of the semiconductor's range of chemical potentials favours it least", "the search could add or remove outer atoms, so the element that meets the contact needn't be the one that usually ends this face"], "electron_barrier_eV": 1.21, "hole_barrier_eV": 1.94, "hse06_band_gap_eV": 3.15, "interface_energy_J_per_m2": 1.51, "interface_energy_with_no_reservoir_J_per_m2": 1.79, "values_are": "means over the cells", "cells_without_a_result": 0, "barrier_standard_error_eV": 0.27, "barrier_standard_error_is": "from the 0.27 eV by which such a contact's cells usually scatter", "chemical_potentials_against_the_elements_eV": {"Ga": -0.43, "N": -0.88, "Ir": -0.43}, "cells": [{"contact_face": "(111)", "contact_strains_percent": [-1.4, -1.4], "area_angstrom2": 61.6, "formula": "Ga95Ir27N63", "electron_barrier_eV": 1.21, "hole_barrier_eV": 1.94, "interface_energy_J_per_m2": 1.51, "rough_electron_barrier_at_the_opposite_face_eV": 1.09, "k_mesh": [4, 4, 1], "largest_force_eV_per_angstrom": 0.075, "relaxation_settled": true, "thickest_mixed_layer_angstrom": 0.0, "contact_atoms": 59, "contact_atoms_over_3.6_angstrom_from_the_semiconductors": 44, "structure_from_the_learned_potential": {"lattice_angstrom": [[6.377, 5.523, 0.0], [-7.971, 2.761, 0.0], [3.57, 0.117, 37.799]], "species": ["Ir", "Ir", "Ir", "Ir", "Ga", "Ga", "Ga", "Ga", "Ir", "Ir", "Ir", "Ga", "Ga", "Ga", "Ga", "Ga", "Ga", "Ga", "Ga", "Ga", "Ga", "N", "Ga", "N", "N", "N", "N", "N", "N", "Ga", "Ga", "Ga", "Ga", "Ga", "Ga", "Ga", "N", "N", "N", "N", "N", "N", "N", "Ga", "Ga", "Ga", "Ga", "Ga", "Ga", "Ga", "N", "N", "N", "N", "N", "N", "N", "Ga", "Ga", "Ga", "Ga", "Ga", "Ga", "Ga", "N", "N", "N", "N", "N", "N", "N", "Ga", "Ga", "Ga", "Ga", "Ga", "Ga", "Ga", "N", "N", "N", "N", "N", "N", "N", "Ga", "Ga", "Ga", "Ga", "Ga", "Ga", "Ga", "N", "N", "N", "N", "N", "N", "N", "Ga", "Ga", "Ga", "Ga", "Ga", "Ga", "Ga", "N", "N", "N", "N", "N", "N", "N", "Ga", "Ga", "Ga", "Ga", "Ga", "Ga", "Ga", "N", "N", "N", "N", "N", "N", "N", "Ga", "Ga", "Ga", "Ga", "Ga", "Ga", "Ga", "N", "N", "N", "N", "N", "N", "N", "Ga", "Ga", "Ga", "Ga", "Ga", "Ir", "Ir", "Ir", "Ir", "Ir", "Ga", "Ga", "Ga", "Ir", "Ir", "Ir", "Ga", "Ga", "Ga", "Ga", "Ir", "Ir", "Ir", "Ir", "Ga", "Ga", "Ga", "Ga", "Ir", "Ir", "Ir", "Ir", "Ga", "Ga", "Ga", "Ga", "Ir", "Ir", "Ir", "Ir", "Ga", "Ga", "Ga", "Ga"], "cartesian_positions_angstrom": [[-1.597, 0.918, -15.534], [1.544, 3.649, -15.424], [-2.386, 5.118, -15.424], [-5.537, 2.269, -15.431], [0.8, 1.435, -14.511], [4.031, 4.099, -14.505], [-3.251, 2.737, -14.497], [-0.004, 5.517, -14.29], [-1.484, 7.539, -13.599], [2.486, 5.784, -13.584], [-1.02, 3.228, -13.581], [-2.458, 5.18, -12.89], [-5.457, 2.288, -12.889], [1.512, 3.563, -12.888], [-1.597, 0.914, -12.904], [-1.542, 2.834, -10.91], [3.097, 5.526, -10.906], [-1.553, 8.2, -10.909], [-3.215, 5.504, -10.632], [-4.778, 2.788, -10.636], [1.621, 2.74, -10.633], [-1.594, 0.917, -10.234], [0.001, 5.518, -10.345], [3.206, 3.724, -10.044], [-3.156, 3.64, -10.042], [-6.424, 3.669, -10.044], [1.602, 6.445, -10.001], [0.001, 3.668, -10.001], [-1.602, 6.443, -10.006], [-1.594, 0.918, -8.221], [3.194, 3.698, -8.09], [-3.173, 3.663, -8.089], [-6.396, 3.673, -8.09], [1.623, 6.444, -8.037], [-0.01, 3.652, -8.038], [-1.611, 6.463, -8.04], [-0.0, 5.519, -7.466], [-3.193, 5.509, -7.462], [1.605, 2.758, -7.462], [-4.789, 2.767, -7.461], [-0.025, 0.016, -7.472], [3.218, 5.53, -7.471], [-1.599, 2.726, -7.471], [-4.784, 2.765, -5.499], [-3.19, 5.517, -5.5], [-1.598, 2.746, -5.508], [0.0, 5.522, -5.493], [-0.01, 0.01, -5.508], [1.6, 2.76, -5.499], [3.204, 5.525, -5.508], [-6.381, 3.68, -4.876], [3.19, 3.684, -4.876], [-3.186, 3.677, -4.876], [-1.596, 6.447, -4.881], [-1.594, 0.919, -4.865], [-0.004, 3.677, -4.881], [1.599, 6.44, -4.881], [-6.377, 3.682, -2.917], [3.188, 3.682, -2.917], [-3.188, 3.682, -2.917], [-1.594, 6.443, -2.917], [-1.594, 0.92, -2.917], [0.0, 3.682, -2.917], [1.594, 6.443, -2.917], [-4.783, 2.761, -2.277], [-3.188, 5.522, -2.277], [-1.594, 2.761, -2.277], [0.0, 5.522, -2.277], [0.0, 0.0, -2.277], [1.594, 2.761, -2.277], [3.188, 5.522, -2.277], [-4.783, 2.761, -0.32], [-3.188, 5.522, -0.32], [-1.594, 2.761, -0.32], [0.0, 5.522, -0.32], [0.0, 0.0, -0.32], [1.594, 2.761, -0.32], [3.188, 5.522, -0.32], [-6.377, 3.682, 0.32], [3.188, 3.682, 0.32], [-3.188, 3.682, 0.32], [-1.594, 6.443, 0.32], [-1.594, 0.92, 0.32], [0.0, 3.682, 0.32], [1.594, 6.443, 0.32], [-6.377, 3.682, 2.277], [3.188, 3.682, 2.277], [-3.188, 3.682, 2.277], [-1.594, 6.443, 2.277], [-1.594, 0.92, 2.277], [0.0, 3.682, 2.277], [1.594, 6.443, 2.277], [-4.783, 2.761, 2.917], [-3.188, 5.522, 2.917], [-1.594, 2.761, 2.917], [0.0, 5.522, 2.917], [0.0, 0.0, 2.917], [1.594, 2.761, 2.917], [3.188, 5.522, 2.917], [-4.78, 2.765, 4.867], [-3.183, 5.527, 4.863], [-1.589, 2.766, 4.869], [-0.004, 5.521, 4.862], [-0.001, -0.001, 4.874], [1.593, 2.767, 4.866], [3.188, 5.526, 4.865], [-6.375, 3.687, 5.496], [3.192, 3.682, 5.5], [-3.183, 3.69, 5.504], [-1.591, 6.436, 5.525], [-1.599, 0.926, 5.507], [0.002, 3.688, 5.526], [1.585, 6.44, 5.497], [3.191, 3.68, 7.442], [1.573, 6.428, 7.439], [-6.372, 3.686, 7.439], [-3.172, 3.704, 7.45], [-1.61, 0.934, 7.459], [0.007, 3.696, 7.485], [-1.583, 6.429, 7.483], [-4.762, 2.754, 8.035], [6.374, 5.525, 8.042], [3.162, 5.516, 8.069], [1.603, 2.761, 8.097], [-1.593, 2.78, 8.115], [-3.198, 5.54, 8.136], [0.01, 5.522, 8.199], [-4.716, 2.741, 9.949], [-0.011, 0.009, 9.966], [3.105, 5.507, 10.007], [1.624, 2.746, 10.044], [-1.598, 2.78, 10.071], [-3.222, 5.581, 10.103], [0.032, 5.514, 10.212], [-6.339, 3.631, 10.527], [-1.635, 0.898, 10.531], [-3.2, 3.733, 10.687], [-1.596, 6.486, 10.71], [0.024, 3.604, 10.772], [3.13, 3.708, 10.788], [1.625, 6.516, 10.81], [-6.08, 3.136, 12.341], [4.395, 6.064, 12.388], [-1.609, 6.715, 12.644], [-3.334, 3.773, 12.64], [0.317, 3.084, 12.678], [2.893, 4.121, 12.932], [2.104, 6.902, 13.006], [-0.052, 0.7, 13.809], [-1.331, 4.666, 13.93], [-5.382, 4.221, 14.37], [1.133, 5.116, 14.434], [-1.982, 2.307, 14.379], [-3.409, 5.937, 14.494], [3.542, 5.626, 15.327], [-0.37, 7.01, 15.372], [0.37, 2.839, 15.46], [-4.38, 2.256, 15.712], [-0.434, 0.512, 16.26], [-1.239, 4.726, 16.338], [2.716, 3.287, 16.214], [-2.869, 6.539, 17.088], [1.204, 5.176, 17.138], [-6.032, 3.77, 17.122], [-2.122, 2.408, 17.073], [-0.396, 7.01, 17.92], [3.555, 5.661, 17.941], [-3.651, 4.232, 17.857], [0.348, 2.874, 17.978], [2.777, 3.322, 18.866], [-1.242, 4.725, 18.895], [-0.399, 0.573, 18.923], [-4.414, 1.966, 18.87], [-2.813, 6.56, 19.715], [1.177, 5.182, 19.717], [-5.988, 3.794, 19.713], [-2.02, 2.414, 19.709], [0.368, 2.911, 20.616], [-3.585, 4.266, 20.594], [3.573, 5.63, 20.558], [-0.429, 6.984, 20.62], [2.754, 3.363, 21.537], [-1.217, 4.714, 21.667], [-0.432, 0.543, 21.552], [-4.369, 1.959, 21.508]]}, "structure_relaxed_in_r2scan": {"lattice_angstrom": [[6.377, 5.523, 0.0], [-7.971, 2.761, 0.0], [3.517, 0.109, 37.782]], "species": ["Ir", "Ir", "Ir", "Ir", "Ga", "Ga", "Ga", "Ga", "Ir", "Ir", "Ir", "Ga", "Ga", "Ga", "Ga", "Ga", "Ga", "Ga", "Ga", "Ga", "Ga", "N", "Ga", "N", "N", "N", "N", "N", "N", "Ga", "Ga", "Ga", "Ga", "Ga", "Ga", "Ga", "N", "N", "N", "N", "N", "N", "N", "Ga", "Ga", "Ga", "Ga", "Ga", "Ga", "Ga", "N", "N", "N", "N", "N", "N", "N", "Ga", "Ga", "Ga", "Ga", "Ga", "Ga", "Ga", "N", "N", "N", "N", "N", "N", "N", "Ga", "Ga", "Ga", "Ga", "Ga", "Ga", "Ga", "N", "N", "N", "N", "N", "N", "N", "Ga", "Ga", "Ga", "Ga", "Ga", "Ga", "Ga", "N", "N", "N", "N", "N", "N", "N", "Ga", "Ga", "Ga", "Ga", "Ga", "Ga", "Ga", "N", "N", "N", "N", "N", "N", "N", "Ga", "Ga", "Ga", "Ga", "Ga", "Ga", "Ga", "N", "N", "N", "N", "N", "N", "N", "Ga", "Ga", "Ga", "Ga", "Ga", "Ga", "Ga", "N", "N", "N", "N", "N", "N", "N", "Ga", "Ga", "Ga", "Ga", "Ga", "Ir", "Ir", "Ir", "Ir", "Ir", "Ga", "Ga", "Ga", "Ir", "Ir", "Ir", "Ga", "Ga", "Ga", "Ga", "Ir", "Ir", "Ir", "Ir", "Ga", "Ga", "Ga", "Ga", "Ir", "Ir", "Ir", "Ir", "Ga", "Ga", "Ga", "Ga", "Ir", "Ir", "Ir", "Ir", "Ga", "Ga", "Ga", "Ga"], "cartesian_positions_angstrom": [[-1.595, 0.921, -15.521], [1.563, 3.646, -15.442], [-2.376, 5.122, -15.444], [-5.54, 2.26, -15.445], [0.819, 1.453, -14.489], [4.031, 4.075, -14.478], [-3.276, 2.748, -14.473], [-0.006, 5.526, -14.033], [-1.487, 7.564, -13.617], [2.495, 5.794, -13.63], [-1.02, 3.23, -13.634], [-2.495, 5.154, -12.9], [-5.458, 2.32, -12.892], [1.542, 3.562, -12.894], [-1.602, 0.928, -12.873], [-1.543, 2.835, -10.895], [3.096, 5.528, -10.894], [-1.554, 8.201, -10.902], [-3.217, 5.502, -10.669], [-4.787, 2.797, -10.669], [1.626, 2.744, -10.673], [-1.594, 0.919, -10.221], [-0.001, 5.522, -10.367], [3.209, 3.725, -10.047], [-3.162, 3.642, -10.047], [-6.427, 3.678, -10.046], [1.603, 6.451, -10.011], [0.002, 3.669, -10.013], [-1.606, 6.447, -10.012], [-1.595, 0.92, -8.211], [3.197, 3.7, -8.103], [-3.177, 3.664, -8.103], [-6.399, 3.68, -8.104], [1.621, 6.451, -8.055], [-0.007, 3.654, -8.056], [-1.615, 6.463, -8.056], [-0.001, 5.522, -7.466], [-3.194, 5.51, -7.46], [1.606, 2.762, -7.46], [-4.791, 2.771, -7.46], [-0.025, 0.017, -7.467], [3.215, 5.534, -7.467], [-1.598, 2.731, -7.468], [-4.786, 2.766, -5.505], [-3.191, 5.517, -5.506], [-1.598, 2.748, -5.511], [-0.0, 5.522, -5.501], [-0.01, 0.009, -5.511], [1.6, 2.762, -5.506], [3.201, 5.526, -5.511], [-6.381, 3.682, -4.872], [3.191, 3.685, -4.873], [-3.187, 3.678, -4.873], [-1.596, 6.447, -4.878], [-1.594, 0.92, -4.863], [-0.003, 3.679, -4.878], [1.598, 6.442, -4.878], [-6.377, 3.682, -2.917], [3.188, 3.682, -2.917], [-3.188, 3.682, -2.917], [-1.594, 6.443, -2.917], [-1.594, 0.92, -2.917], [0.0, 3.682, -2.917], [1.594, 6.443, -2.917], [-4.783, 2.761, -2.277], [-3.188, 5.522, -2.277], [-1.594, 2.761, -2.277], [0.0, 5.522, -2.277], [0.0, 0.0, -2.277], [1.594, 2.761, -2.277], [3.188, 5.522, -2.277], [-4.783, 2.761, -0.32], [-3.188, 5.522, -0.32], [-1.594, 2.761, -0.32], [0.0, 5.522, -0.32], [0.0, 0.0, -0.32], [1.594, 2.761, -0.32], [3.188, 5.522, -0.32], [-6.377, 3.682, 0.32], [3.188, 3.682, 0.32], [-3.188, 3.682, 0.32], [-1.594, 6.443, 0.32], [-1.594, 0.92, 0.32], [0.0, 3.682, 0.32], [1.594, 6.443, 0.32], [-6.377, 3.682, 2.277], [3.188, 3.682, 2.277], [-3.188, 3.682, 2.277], [-1.594, 6.443, 2.277], [-1.594, 0.92, 2.277], [0.0, 3.682, 2.277], [1.594, 6.443, 2.277], [-4.783, 2.761, 2.917], [-3.188, 5.522, 2.917], [-1.594, 2.761, 2.917], [0.0, 5.522, 2.917], [0.0, 0.0, 2.917], [1.594, 2.761, 2.917], [3.188, 5.522, 2.917], [-4.774, 2.765, 4.87], [-3.177, 5.526, 4.866], [-1.584, 2.767, 4.872], [0.0, 5.52, 4.865], [0.003, -0.002, 4.878], [1.598, 2.766, 4.869], [3.192, 5.526, 4.87], [-6.37, 3.687, 5.496], [3.199, 3.681, 5.499], [-3.176, 3.69, 5.506], [-1.584, 6.437, 5.525], [-1.593, 0.928, 5.508], [0.008, 3.688, 5.526], [1.589, 6.441, 5.497], [3.203, 3.68, 7.445], [1.582, 6.43, 7.442], [-6.359, 3.688, 7.443], [-3.158, 3.707, 7.456], [-1.597, 0.937, 7.465], [0.016, 3.697, 7.489], [-1.573, 6.429, 7.488], [-4.747, 2.757, 8.033], [6.388, 5.525, 8.044], [3.175, 5.519, 8.058], [1.613, 2.763, 8.092], [-1.58, 2.782, 8.123], [-3.184, 5.542, 8.141], [0.02, 5.522, 8.199], [-4.699, 2.741, 9.953], [0.01, 0.006, 9.97], [3.122, 5.503, 9.999], [1.65, 2.752, 10.044], [-1.579, 2.787, 10.091], [-3.202, 5.581, 10.12], [0.049, 5.51, 10.221], [-6.318, 3.634, 10.524], [-1.618, 0.898, 10.52], [-3.184, 3.734, 10.704], [-1.573, 6.489, 10.727], [0.052, 3.6, 10.789], [3.152, 3.715, 10.767], [1.643, 6.512, 10.78], [-6.085, 3.212, 12.346], [4.415, 6.07, 12.365], [-1.57, 6.737, 12.666], [-3.33, 3.768, 12.665], [0.388, 3.103, 12.705], [2.881, 4.154, 12.938], [2.115, 6.877, 12.955], [-0.063, 0.701, 13.8], [-1.321, 4.668, 13.915], [-5.359, 4.271, 14.35], [1.133, 5.138, 14.491], [-1.976, 2.308, 14.381], [-3.409, 5.934, 14.522], [3.504, 5.64, 15.323], [-0.356, 6.987, 15.385], [0.34, 2.838, 15.455], [-4.383, 2.312, 15.666], [-0.461, 0.487, 16.247], [-1.282, 4.722, 16.33], [2.699, 3.279, 16.215], [-2.896, 6.538, 17.087], [1.17, 5.147, 17.147], [-6.076, 3.754, 17.123], [-2.135, 2.399, 17.07], [-0.427, 7.0, 17.924], [3.511, 5.657, 17.932], [-3.688, 4.215, 17.83], [0.315, 2.86, 17.977], [2.74, 3.293, 18.867], [-1.284, 4.712, 18.859], [-0.457, 0.565, 18.896], [-4.447, 1.954, 18.879], [-2.857, 6.539, 19.711], [1.125, 5.171, 19.72], [-6.032, 3.78, 19.713], [-2.06, 2.407, 19.71], [0.325, 2.9, 20.591], [-3.626, 4.244, 20.59], [3.52, 5.614, 20.548], [-0.477, 6.987, 20.589], [2.712, 3.361, 21.536], [-1.254, 4.703, 21.676], [-0.485, 0.536, 21.532], [-4.416, 1.947, 21.52]]}}], "notes_on_the_results": {"notes": ["the search could add or remove atoms at the chemical potentials given, as if from a reservoir, and the interface energy includes what that gained; had the two crystals been their only source, with pure elements left over, the same cells would give 1.79 J/m², or less if those elements reacted in turn"]}, "run_times": ["structure search with the learned potential PET-MAD (185 atoms): 530 s on 16 vCPUs (Intel Xeon).", "r²SCAN relaxation in our DFT code (185 atoms): 266 s on 16 vCPUs (AMD EPYC).", "r²SCAN single point in our DFT code (185 atoms): 811 s on 16 vCPUs (AMD EPYC)."]}